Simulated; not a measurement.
{"property": "binding energies and charge levels of a defect pair", "host": "rutile GeO₂", "formula": "GeO2", "space_group": "P4_2/mnm", "defect": "F on a site of O next to N on a site of O", "symbol": "F_O–N_O", "method": "The defects' values and the gaps are calculated by DFT, and not measured. The main ones are the hybrid HSE06's, with PBE0's and r²SCAN's beside them where those were obtained. The program is the DFT code, a plane-wave PAW code, at 420 eV, with one mean-value k-point in each supercell. In every functional the cell is held at r²SCAN's lattice, and the host's sites and the distances between them are r²SCAN's. At each charge r²SCAN relaxed many starts in the small cell (sites, bonds made or broken, spins and random moves), and the best of those in the main cell. HSE06 then relaxed the best few at the charges that might be stable, with further starts where a carrier might settle on one atom. PBE0, whose gap is wider, relaxed HSE06's lowest states again. Charged cells have Kumagai and Oba's correction (Phys. Rev. B 89, 195205), by our own code, with the static permittivity. Band edges are the perfect crystal's in the same functional, a hybrid's from a coarse mesh plus r²SCAN's change to a fine one, and they aren't shifted to the measured gap. As a check of the size, r²SCAN's lowest structures were relaxed again in the large cell. There is no spin–orbit coupling, dispersion term or vibrational energy. Each run's spin is collinear and fixed. Open shells with no net spin were tried only on dangling bonds in a covalent crystal, or where some moments had turned over by themselves. Holes on separate anions were mostly tried only with parallel spins, so their net spin is undecided.", "known_error": "Against 60 measured levels of pairs, most of them in Si and none a deep one in an oxide, this method's HSE06 missed by 0.09 eV on average and by at most 0.42, so close levels or spins may be in the wrong order, and 14 of the 60 came out metastable or at or beyond a band's edge. Against 18 measured binding energies HSE06 missed by 0.21 eV on average and by at most 0.74, nearly always binding too strongly. Other functionals' values weren't checked against measurements. Levels in wide-gap oxides and nitrides are probably less sure, since they move with the share of exact exchange. The large cell moved about 95% of r²SCAN's levels and bindings by 0.09 eV or less, though it tends to move a layered host's further. Searching 61 defects again, with three times the random moves, found a lower state in HSE06 for 5 of them, by 0.2 to 0.5 eV, and at 7 of 183 stable charges.", "definitions": "The two parts are nearest neighbours of their kinds of site, and an interstitial lies beside its partner or on an atom beside it. A binding energy is the separate parts' energy less the pair's, so it's positive where they attract. At a fixed charge the parts share it in the cheapest way that their counted states allow, which may leave a hole (h⁺) or an electron (e⁻) to the crystal. At a given Fermi level each has its own stable charge, and electrons come and go at that level. A neutral defect is the lowest of its neutral state and its charged ones with their carriers given to the crystal, at the band's edge or self-trapped. Each charge has the lowest sites, shape and spin that were found for it, so a level may join states on unlike sites. Levels are thermodynamic. Stable charges, structures and unlabelled values are HSE06's. A level at or just beyond an edge is of a localised state, and may lie inside the real gap, above all where HSE06's is too narrow. Another functional's values are for the same charges, from its own valence band, and may lie outside its own gap. They're left out where no such state was obtained in it, or its lowest isn't counted. A state isn't counted if a carrier has over 30% of its weight spread on the far half of the atoms, so shallow, hydrogen-like levels are missing, and such a donor or acceptor shows as charged across the gap. Nor is one in which the host breaks down at an extreme charge, by joining its anions with more holes than the parts bring or by further atoms leaving their sites, though most that have a milder charge's shape do count, as do most pairs with v_O at +2. Such states weren't searched in full. A state's energy is its cell's less the perfect cell's, with its electrons exchanged at the valence band's top and no reservoir for its atoms. Its nearest atoms are in Å from its middle. An atom's moment is the spin in its share of the cell, which can be a neighbour's dangling bond's. A small v is a vacancy.", "notes_with_values_in_HSE06_unless_they_name_another_method": ["Some of these results are doubtful; see the notes after them."], "band_gap_eV": {"HSE06": 3.74, "PBE0": 4.47, "r2SCAN": 2.52}, "binding_energies": {"at_fixed_charge": [{"reaction": "F_O(+1) + N_O(+5) → F_O–N_O(+6)", "binding_eV": {"HSE06": -1.08, "PBE0": -1.08, "r2SCAN": -1.06, "r2SCAN_in_the_large_cell": -1.11}}, {"reaction": "F_O(+1) + N_O(+3) → F_O–N_O(+4)", "doubt": "Undecided, since in HSE06 it would move by -0.7 eV with the rearranged states that aren't counted.", "binding_eV": {"HSE06": -0.48, "PBE0": -0.48}}, {"reaction": "F_O(+1) + N_O(0) → F_O–N_O(+1)", "binding_eV": {"HSE06": 0.17, "PBE0": 0.17, "r2SCAN": 0.17, "r2SCAN_in_the_large_cell": 0.17}}, {"reaction": "F_O(+1) + N_O(-1) → F_O–N_O(0)", "binding_eV": {"HSE06": 0.72, "PBE0": 0.72, "r2SCAN": 0.72, "r2SCAN_in_the_large_cell": 0.69}}], "by_fermi_level_in_HSE06": [{"fermi_level": "the valence band's top", "reaction": "F_O(+1) + N_O(+5) → F_O–N_O(+6)", "binding_eV": {"HSE06": -1.08}}, {"fermi_level": "mid-gap", "reaction": "F_O(+1) + N_O(0) + e⁻ → F_O–N_O(0)", "binding_eV": {"HSE06": 0.36}}, {"fermi_level": "the conduction band's bottom", "reaction": "F_O(+1) + N_O(-1) → F_O–N_O(0)", "binding_eV": {"HSE06": 0.72}}], "between_neutral_defects_in_HSE06": {"binding_eV": {"HSE06": 2.23}, "with_their_carriers_in_the_crystal": ["F_O(+1)"]}, "further_apart_in_r2SCAN": {"charge": 0, "about": "Some pairings beyond nearest neighbours, on the nearest pair's kinds of site, each relaxed once at its spin, with no search. A negative energy means that it's bound more strongly.", "pairings": [{"sites_apart_Å": 3.76, "energy_above_the_nearest_pair_eV": {"r2SCAN": 0.31}}, {"sites_apart_Å": 3.82, "energy_above_the_nearest_pair_eV": {"r2SCAN": 0.23}}, {"sites_apart_Å": 4.3, "energy_above_the_nearest_pair_eV": {"r2SCAN": 0.47}}, {"sites_apart_Å": 4.41, "energy_above_the_nearest_pair_eV": {"r2SCAN": 0.46}}, {"sites_apart_Å": 4.41, "energy_above_the_nearest_pair_eV": {"r2SCAN": 0.47}}]}}, "stable_charges_in_HSE06": [6, 4, 1, 0], "charge_transition_levels": [{"transition": "(+6/+4)", "above_valence_band_eV": {"HSE06": 0.04, "PBE0": 0.43, "r2SCAN": -0.91, "r2SCAN_in_the_large_cell": -0.85}, "below_conduction_band_in_HSE06_eV": 3.7}, {"transition": "(+4/+1)", "above_valence_band_eV": {"HSE06": 0.15, "PBE0": 0.54, "r2SCAN": -0.91, "r2SCAN_in_the_large_cell": -0.88}, "below_conduction_band_in_HSE06_eV": 3.59}, {"transition": "(+1/0)", "above_valence_band_eV": {"HSE06": 1.68, "PBE0": 2.08, "r2SCAN": 0.87, "r2SCAN_in_the_large_cell": 0.88}, "below_conduction_band_in_HSE06_eV": 2.06}], "levels_of_metastable_charges_between": [{"transition": "(+6/+5)", "above_valence_band_eV": {"HSE06": 0.06, "PBE0": 0.45, "r2SCAN": -1.01, "r2SCAN_in_the_large_cell": -0.9}, "below_conduction_band_in_HSE06_eV": 3.68}, {"transition": "(+5/+4)", "above_valence_band_eV": {"HSE06": 0.02, "PBE0": 0.41, "r2SCAN": -0.81, "r2SCAN_in_the_large_cell": -0.79}, "below_conduction_band_in_HSE06_eV": 3.72}, {"transition": "(+4/+3)", "above_valence_band_eV": {"HSE06": 0.52}, "below_conduction_band_in_HSE06_eV": 3.22}, {"transition": "(+3/+2)", "above_valence_band_eV": {"HSE06": 0.17}, "below_conduction_band_in_HSE06_eV": 3.57}], "parts_alone": {"F_O": {"stable_charges_in_HSE06": [1], "charge_transition_levels": []}, "N_O": {"stable_charges_in_HSE06": [5, 4, 0, -1], "charge_transition_levels": [{"transition": "(+5/+4)", "above_valence_band_eV": {"HSE06": 0.22, "PBE0": 0.61, "r2SCAN": -0.86, "r2SCAN_in_the_large_cell": -0.71}, "below_conduction_band_in_HSE06_eV": 3.52}, {"transition": "(+4/0)", "above_valence_band_eV": {"HSE06": 0.39, "PBE0": 0.78, "r2SCAN": -0.62, "r2SCAN_in_the_large_cell": -0.59}, "below_conduction_band_in_HSE06_eV": 3.35}, {"transition": "(0/-1)", "above_valence_band_eV": {"HSE06": 2.24, "PBE0": 2.63, "r2SCAN": 1.41, "r2SCAN_in_the_large_cell": 1.4}, "below_conduction_band_in_HSE06_eV": 1.5}], "levels_of_metastable_charges_between": [{"transition": "(+4/+3)", "above_valence_band_eV": {"HSE06": 0.45, "PBE0": 0.85}, "below_conduction_band_in_HSE06_eV": 3.29}, {"transition": "(+3/+2)", "above_valence_band_eV": {"HSE06": 0.54, "PBE0": 0.93}, "below_conduction_band_in_HSE06_eV": 3.2}, {"transition": "(+2/+1)", "above_valence_band_eV": {"HSE06": 0.6, "PBE0": 1.0}, "below_conduction_band_in_HSE06_eV": 3.14}]}}, "states": [{"method": "HSE06", "charge": 6, "stable_for_fermi_levels_eV": [0.0, 0.04], "net_spin_μB": 0, "structure": "One F lies on a 3-fold site of O, with 3 Ge at 2.00 to 2.06 Å and 2 O at 2.38 to 2.58 Å. One N lies between the sites, with 3 O at 1.39 to 1.41 Å. A 3-fold site of O is empty, 3.20 Å from the F and 1.68 Å from the N. Those two atoms are 4.71 Å apart.", "energy_eV": {"HSE06": -58.777}, "of_which_Kumagai_Oba_correction_eV": 4.559, "nearest_atoms": ["F 1.61 2.07 -0.19", "N -1.48 -1.44 0.38", "O -2.54 -2.22 -0.09", "O -0.77 -2.38 1.14", "O -2.18 -0.46 1.11", "Ge 0.70 3.04 1.31", "Ge 0.69 3.04 -1.72", "Ge 3.07 0.62 -0.21", "Ge 0.82 -1.60 -1.77", "Ge 0.98 -1.46 1.41", "O 1.41 -2.18 -0.17", "Ge -1.59 1.01 -0.30", "O -0.11 3.70 -0.19", "O -0.61 1.43 1.16", "O -2.29 -0.09 -1.60", "Ge -1.44 -3.92 -0.30", "O 2.06 -0.06 1.21", "O -0.61 -2.85 -1.63", "O 2.01 -0.11 -1.59", "O 3.76 1.58 1.22", "O 3.74 1.57 -1.62"], "next_state_found": {"method": "HSE06", "higher_by_eV": {"HSE06": 0.2}, "net_spin_μB": 0, "structure": "One N lies between the sites, with 2 O at 1.24 to 1.29 Å. One F lies on a 3-fold site of O, with 3 Ge at 2.00 to 2.06 Å and 1 O at 2.36 Å. A 3-fold site of O is empty, 1.79 Å from the N and 3.20 Å from the F. Those two atoms are 4.72 Å apart."}}, {"method": "HSE06", "charge": 5, "stable_for_fermi_levels_eV": null, "net_spin_μB": 1, "structure": "One N lies between the sites, with 2 O at 1.34 to 1.36 Å and 1 Ge at 2.19 Å. One F lies on a 3-fold site of O, with 3 Ge at 2.00 to 2.07 Å and 1 O at 2.37 Å. A 3-fold site of O is empty, 1.69 Å from the N and 3.20 Å from the F. Those two atoms are 4.51 Å apart. Its largest moments, in μB, are 0.60 on N and 0.19 on O.", "energy_eV": {"HSE06": -58.722}, "of_which_Kumagai_Oba_correction_eV": 3.169}, {"method": "HSE06", "charge": 4, "stable_for_fermi_levels_eV": [0.04, 0.15], "net_spin_μB": 0, "structure": "One F lies on a 3-fold site of O, with 3 Ge at 1.87 to 2.21 Å, 1 N at 2.37 Å and 1 O at 2.37 Å. One N lies between the sites, with 2 O at 1.43 Å and 1 Ge at 1.83 Å. A 3-fold site of O is empty, 3.07 Å from the F and 1.38 Å from the N. Those two atoms are 2.37 Å apart.", "energy_eV": {"HSE06": -58.704}, "of_which_Kumagai_Oba_correction_eV": 2.012, "nearest_atoms": ["F 0.26 -0.26 1.73", "N -0.48 0.48 -0.39", "O -1.70 0.18 0.31", "O -0.18 1.70 0.31", "Ge -1.35 1.35 -1.75", "Ge 1.16 -1.16 3.11", "Ge 1.16 -1.16 0.16", "Ge 1.19 -1.19 -2.96", "Ge -1.30 1.30 1.75", "O 1.82 -1.82 -1.38", "O 1.93 -1.93 1.59", "O -0.26 -2.41 2.99", "O 2.41 0.26 2.99", "O -0.27 -2.32 0.11", "O 2.32 0.27 0.11", "O 2.34 0.27 -2.77", "O -0.27 -2.34 -2.77"], "next_state_found": {"method": "HSE06", "higher_by_eV": {"HSE06": 0.17}, "net_spin_μB": 0, "structure": "One N lies 0.93 Å from a 6-fold site of Ge, with 2 O at 1.47 Å and 1 Ge at 1.90 Å. One F lies on a 3-fold site of O, with 3 Ge at 2.03 to 2.12 Å and 4 O at 2.41 to 2.62 Å. A 3-fold site of O is empty, 1.42 Å from the N and 2.62 Å from the F. Those two atoms are 3.77 Å apart. Of the host's other atoms, these have drawn together: Ge–Ge from 3.43 to 2.87 Å, Ge–Ge from 3.43 to 2.86 Å and Ge–O from 3.35 to 2.08 Å. Of the host's other atoms, these have drawn apart: O–Ge from 1.88 to 2.50 Å and Ge–O from 1.88 to 2.49 Å."}}, {"method": "HSE06", "charge": 3, "stable_for_fermi_levels_eV": null, "net_spin_μB": 1, "structure": "One F lies on a 3-fold site of O, with 3 Ge at 2.02 to 2.10 Å and 5 O at 2.41 to 2.62 Å. One N lies between the sites, with 1 O at 1.40 Å and 2 Ge at 1.87 to 2.02 Å. A 3-fold site of O is empty, 2.60 Å from the F and 1.04 Å from the N. Those two atoms are 3.04 Å apart. Its largest moments, in μB, are 0.78 on N.", "energy_eV": {"HSE06": -58.182}, "of_which_Kumagai_Oba_correction_eV": 1.178}, {"method": "HSE06", "charge": 2, "stable_for_fermi_levels_eV": null, "net_spin_μB": 0, "structure": "One F lies on a 3-fold site of O, with 3 Ge at 1.96 to 2.13 Å, 1 N at 2.42 Å and 1 O at 2.49 Å. One N lies 0.34 Å from a 3-fold site of O, with 1 O at 1.53 Å and 3 Ge at 1.87 to 2.09 Å. Those two atoms are 2.42 Å apart. Of the host's other atoms, these have drawn apart: O–Ge from 1.88 to 2.84 Å.", "energy_eV": {"HSE06": -58.011}, "of_which_Kumagai_Oba_correction_eV": 0.518}, {"method": "HSE06", "charge": 1, "stable_for_fermi_levels_eV": [0.15, 1.68], "net_spin_μB": 1, "structure": "One F lies on a 3-fold site of O, with 3 Ge at 2.01 to 2.06 Å and 1 N at 2.46 Å. One N lies on a 3-fold site of O, with 3 Ge at 1.89 to 1.97 Å and 1 F at 2.46 Å. Those two atoms are 2.46 Å apart. Its largest moments, in μB, are 0.89 on N.", "energy_eV": {"HSE06": -58.253}, "of_which_Kumagai_Oba_correction_eV": 0.138, "nearest_atoms": ["F 0.87 -0.87 0.00", "N -0.87 0.87 0.00", "Ge -0.10 0.10 -1.54", "Ge -0.10 0.10 1.54", "Ge -2.26 2.26 0.00", "Ge 2.29 -2.29 0.00", "O 1.33 -3.02 1.42", "O 1.33 -3.02 -1.42", "O 3.02 -1.33 -1.42", "O 3.02 -1.33 1.42"], "next_state_found": {"method": "HSE06", "higher_by_eV": {"HSE06": 0.09}, "net_spin_μB": 1, "structure": "One F lies on a 3-fold site of O, with 3 Ge at 1.98 to 2.08 Å and 1 O at 2.40 Å. One N lies on a 3-fold site of O, with 3 Ge at 1.91 to 1.94 Å and 1 O at 2.48 Å. Those two atoms are 2.89 Å apart. Its largest moments, in μB, are 0.90 on N."}}, {"method": "HSE06", "charge": 0, "stable_for_fermi_levels_eV": [1.68, 3.74], "net_spin_μB": 0, "structure": "One F lies on a 3-fold site of O, with 3 Ge at 1.97 to 2.09 Å and 1 N at 2.48 Å. One N lies on a 3-fold site of O, with 3 Ge at 1.80 to 1.85 Å. Those two atoms are 2.48 Å apart.", "energy_eV": {"HSE06": -56.569}, "of_which_Kumagai_Oba_correction_eV": 0, "nearest_atoms": ["F 0.88 -0.88 0.00", "N -0.88 0.88 0.00", "Ge -0.16 0.16 1.49", "Ge -0.16 0.16 -1.49", "Ge -2.19 2.19 0.00", "Ge 2.27 -2.27 0.00", "O 3.01 -1.31 1.42", "O 3.01 -1.31 -1.42", "O 1.31 -3.01 1.42", "O 1.31 -3.01 -1.42"], "next_state_found": {"method": "HSE06", "higher_by_eV": {"HSE06": 0.28}, "net_spin_μB": 0, "structure": "One N lies on a 3-fold site of O, with 3 Ge at 1.80 to 1.83 Å. One F lies on a 3-fold site of O, with 3 Ge at 1.95 to 2.16 Å and 1 O at 2.35 Å. Those two atoms are 2.70 Å apart."}}], "search": {"charges_tried": [-2, -1, 0, 1, 2, 3, 4, 5, 6, 7, 8], "r2SCAN_relaxations_in_the_small_cell": 793, "r2SCAN_relaxations_in_the_main_cell": 65, "HSE06_relaxations": 35}, "host_crystal": {"lattice": "relaxed in r²SCAN", "primitive_cell_Å": ["0.0000 0.0000 2.8698", "4.4105 0.0000 0.0000", "0.0000 4.4105 0.0000"], "atoms_Å": ["Ge 0.0000 0.0000 0.0000", "Ge 2.2052 2.2052 1.4349", "O 1.3496 1.3496 0.0000", "O 3.0609 3.0609 0.0000", "O 0.8556 3.5549 1.4349", "O 3.5549 0.8556 1.4349"], "static_permittivity_in_r2SCAN_xx_yy_zz": [14.1, 14.1, 10.4], "supercells": {"small": {"atoms": 84, "nearest_image_Å": 9.7}, "main": {"atoms": 144, "nearest_image_Å": 12.3, "matrix": [[3, 0, 2], [-3, 2, 0], [-3, 0, 2]], "k_point": [0.23, -0.23, 0.25]}, "large": {"atoms": 360, "nearest_image_Å": 16.4}}}, "notes_on_the_results": {"notes_with_values_in_HSE06_unless_they_name_another_method": ["F_O–N_O(+6) moves, in r²SCAN, by -0.24 eV in the large cell, so its energy isn't converged with the size.", "F_O–N_O(+6) has a charge correction of 4.6 eV, so its energy is less sure.", "F_O–N_O(+6) fits a point charge poorly, so its correction may be off by 0.3 eV, by a rough estimate.", "F_O–N_O(+4) fits a point charge poorly, so its correction may be off by 0.2 eV, by a rough estimate.", "F_O–N_O(+5) has a state in which atoms of the host have joined or left their sites, which isn't counted, whether the host or a guest holds the further holes. It would lie under the less positive charges for a Fermi level below 0.26 eV.", "F_O–N_O(+6) has a state in which atoms of the host have joined or left their sites, which isn't counted, whether the host or a guest holds the further holes. It would lie under the less positive charges for a Fermi level below 0.27 eV. The state that is given lies 0.84 eV above it.", "N_O(+5) is metastable: in r²SCAN the same atoms are 0.96 eV lower as another defect, which isn't counted and wasn't itself searched. There: One Ge lies between the sites, with 4 O at 1.73 to 1.83 Å and 1 N at 2.06 Å. One N lies 0.75 Å from a 6-fold site of Ge, with 2 O at 1.24 Å and 1 Ge at 2.06 Å. A 3-fold site of O is empty, 2.85 Å from the Ge and 1.83 Å from the N. Those two atoms are 2.06 Å apart.", "N_O(+5) moves, in r²SCAN, by -0.27 eV in the large cell, so its energy isn't converged with the size.", "N_O(+5) has a charge correction of 3.3 eV, so its energy is less sure.", "N_O(+5) fits a point charge poorly, so its correction may be off by 0.2 eV, by a rough estimate.", "N_O(+3) has a state in which atoms of the host have joined or left their sites, which isn't counted, whether the host or a guest holds the further holes. It would lie under the less positive charges for a Fermi level below 0.60 eV.", "N_O(+4) has a state in which atoms of the host have joined or left their sites, which isn't counted, whether the host or a guest holds the further holes. It would lie under the less positive charges for a Fermi level below 0.64 eV. The state that is given lies 0.99 eV above it.", "N_O(+5) has a state in which atoms of the host have joined or left their sites, which isn't counted, whether the host or a guest holds the further holes. It would lie under the less positive charges for a Fermi level below 0.58 eV. The state that is given lies 1.11 eV above it."]}, "run_times": ["search of many r²SCAN relaxations, four at a time, in the small cell, 14 runs (84 atoms): 602 to 2,572 s each on 16 vCPUs (AMD EPYC, Intel Xeon).", "r²SCAN relaxation, in the main cell, 71 runs: 38 to 305 s each on 8 vCPUs (AMD EPYC, Intel Xeon).", "HSE06 band edges, in the primitive cell (6 atoms): 9 s on 32 vCPUs (AMD EPYC).", "r²SCAN band edges, in the primitive cell, 2 runs (6 atoms): 5 to 11 s each on 32 vCPUs (AMD EPYC).", "HSE06 relaxation, in the main cell, 36 runs: 5 to 21 s each on one H100.", "r²SCAN relaxation, in the large cell, 6 runs: 5 to 13 s each on one H100.", "PBE0 relaxation, in the main cell, 6 runs: 5 to 8 s each on one H100.", "PBE0 band edges, in the primitive cell (6 atoms): 12 s on 32 vCPUs (AMD EPYC)."]}